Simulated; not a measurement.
{"series": "Monolayers of CuInP₂S₆'s type, with X, Sb and Se", "what_changes": "the element X", "about": "These values are gathered from the members' own records, and the series may have further members that aren't given here. A pair of members is compared in the methods that have both. The methods disagree on it if two put it in opposite orders, each by more than any stated margin, and it's otherwise too close to tell if one is within that margin. Signs are counted likewise. A percentage is null where the mean size is within the margin. Agreement between methods doesn't show that they're right.", "quantities": [{"quantity": "the size of the polarisation, in pC/m", "methods_and_checks": ["Plane-wave PAW DFT in VASP, for free-standing layers with static nuclei, each in its method's own structure. Any values in HSE06 or the RPA are instead single points on the r²SCAN+rVV10 structures. Each layer's type of structure is assumed, and it may never have been made in that form. The cell is hexagonal, with 10 atoms. The polar shift is the height of the mobile ion (Cu or Ag) over the middle of the chalcogens' two planes. The barrier is the top of the path over the polar form, with that form's lattice held. Polarisations, energies and gaps weren't checked against measurements. r²SCAN+rVV10's polar displacements are 21% off those measured in bulk crystals."], "members": [{"member": "AgSbP₂Se₆", "PBEsol": 2.21, "LDA": 2.38, "r²SCAN+rVV10": 0.0, "r²SCAN": 0.0}, {"member": "CuSbP₂Se₆", "note": "In r²SCAN+rVV10, PBEsol and LDA another form lies lower. In PBEsol and LDA its path has a deeper well, and so a climb that is greater than the barrier.", "r²SCAN+rVV10": 2.35, "r²SCAN": 2.0, "PBEsol": 3.13, "LDA": 3.22, "HSE06": 2.28}], "agreement": {"margin": 0.1, "all methods": {"on_each_member's_sign": {"agree": 1, "disagree": 0, "too_close_to_tell": 1}, "on_each_pair's_order": {"agree": 1, "disagree": 0}}, "LDA against PBEsol": {"on_each_member's_sign": {"agree": 2, "disagree": 0}, "on_each_pair's_order": {"agree": 1, "disagree": 0}, "mean_difference": 0.13, "mean_absolute_difference_as_percent_of_the_mean_size": 4.9, "mean_absolute_difference_in_changes_between_members_as_percent_of_their_mean_size": 8.7}, "r²SCAN+rVV10 against PBEsol": {"on_each_member's_sign": {"agree": 1, "disagree": 0, "too_close_to_tell": 1}, "on_each_pair's_order": {"agree": 1, "disagree": 0}, "mean_difference": -1.49, "mean_absolute_difference_as_percent_of_the_mean_size": 56.0, "mean_absolute_difference_in_changes_between_members_as_percent_of_their_mean_size": 155.4}, "r²SCAN against PBEsol": {"on_each_member's_sign": {"agree": 1, "disagree": 0, "too_close_to_tell": 1}, "on_each_pair's_order": {"agree": 1, "disagree": 0}, "mean_difference": -1.67, "mean_absolute_difference_as_percent_of_the_mean_size": 62.5, "mean_absolute_difference_in_changes_between_members_as_percent_of_their_mean_size": 117.4}}}, {"quantity": "the barrier to uniform reversal with the lattice held, in meV per cell", "methods_and_checks": ["Plane-wave PAW DFT in VASP, for free-standing layers with static nuclei, each in its method's own structure. Any values in HSE06 or the RPA are instead single points on the r²SCAN+rVV10 structures. Each layer's type of structure is assumed, and it may never have been made in that form. The cell is hexagonal, with 10 atoms. The polar shift is the height of the mobile ion (Cu or Ag) over the middle of the chalcogens' two planes. The barrier is the top of the path over the polar form, with that form's lattice held. Polarisations, energies and gaps weren't checked against measurements. r²SCAN+rVV10's polar displacements are 21% off those measured in bulk crystals."], "members": [{"member": "AgSbP₂Se₆", "PBEsol": 37.55, "LDA": 68.39}, {"member": "CuSbP₂Se₆", "note": "In r²SCAN+rVV10, PBEsol and LDA another form lies lower. In PBEsol and LDA its path has a deeper well, and so a climb that is greater than the barrier.", "r²SCAN+rVV10": 65.47, "r²SCAN": 93.29, "PBEsol": 26.14, "LDA": 27.84, "HSE06": 64.6}], "agreement": {"margin": 0.5, "all methods": {"on_each_member's_sign": {"agree": 2, "disagree": 0}, "on_each_pair's_order": {"agree": 1, "disagree": 0}}, "LDA against PBEsol": {"on_each_member's_sign": {"agree": 2, "disagree": 0}, "on_each_pair's_order": {"agree": 1, "disagree": 0}, "mean_difference": 16.3, "mean_absolute_difference_as_percent_of_the_mean_size": 51.1, "mean_absolute_difference_in_changes_between_members_as_percent_of_their_mean_size": 255.4}}}, {"quantity": "the energy with no polar shift over the polar form's, on that form's lattice, in meV per cell", "methods_and_checks": ["Plane-wave PAW DFT in VASP, for free-standing layers with static nuclei, each in its method's own structure. Any values in HSE06 or the RPA are instead single points on the r²SCAN+rVV10 structures. Each layer's type of structure is assumed, and it may never have been made in that form. The cell is hexagonal, with 10 atoms. The polar shift is the height of the mobile ion (Cu or Ag) over the middle of the chalcogens' two planes. The barrier is the top of the path over the polar form, with that form's lattice held. Polarisations, energies and gaps weren't checked against measurements. r²SCAN+rVV10's polar displacements are 21% off those measured in bulk crystals."], "members": [{"member": "AgSbP₂Se₆", "r²SCAN+rVV10": 0.0, "r²SCAN": -0.01, "PBEsol": 37.55, "LDA": 68.39}, {"member": "CuSbP₂Se₆", "note": "In r²SCAN+rVV10, PBEsol and LDA another form lies lower. In PBEsol and LDA its path has a deeper well, and so a climb that is greater than the barrier.", "r²SCAN+rVV10": 99.68, "r²SCAN": 150.0, "PBEsol": 41.01, "LDA": 39.36, "HSE06": 85.03}], "agreement": {"margin": 0.5, "all methods": {"on_each_member's_sign": {"agree": 1, "disagree": 0, "too_close_to_tell": 1}, "on_each_pair's_order": {"agree": 0, "disagree": 1}}, "r²SCAN against r²SCAN+rVV10": {"on_each_member's_sign": {"agree": 1, "disagree": 0, "too_close_to_tell": 1}, "on_each_pair's_order": {"agree": 1, "disagree": 0}, "mean_difference": 25.2, "mean_absolute_difference_as_percent_of_the_mean_size": 50.5, "mean_absolute_difference_in_changes_between_members_as_percent_of_their_mean_size": 50.5}, "PBEsol against r²SCAN+rVV10": {"on_each_member's_sign": {"agree": 1, "disagree": 0, "too_close_to_tell": 1}, "on_each_pair's_order": {"agree": 1, "disagree": 0}, "mean_difference": -10.6, "mean_absolute_difference_as_percent_of_the_mean_size": 96.5, "mean_absolute_difference_in_changes_between_members_as_percent_of_their_mean_size": 96.5}, "LDA against r²SCAN+rVV10": {"on_each_member's_sign": {"agree": 1, "disagree": 0, "too_close_to_tell": 1}, "on_each_pair's_order": {"agree": 0, "disagree": 1}, "mean_difference": 4.03, "mean_absolute_difference_as_percent_of_the_mean_size": 129.1, "mean_absolute_difference_in_changes_between_members_as_percent_of_their_mean_size": 129.1}}}, {"quantity": "the polar shift, in Å", "methods_and_checks": ["Plane-wave PAW DFT in VASP, for free-standing layers with static nuclei, each in its method's own structure. Any values in HSE06 or the RPA are instead single points on the r²SCAN+rVV10 structures. Each layer's type of structure is assumed, and it may never have been made in that form. The cell is hexagonal, with 10 atoms. The polar shift is the height of the mobile ion (Cu or Ag) over the middle of the chalcogens' two planes. The barrier is the top of the path over the polar form, with that form's lattice held. Polarisations, energies and gaps weren't checked against measurements. r²SCAN+rVV10's polar displacements are 21% off those measured in bulk crystals."], "members": [{"member": "AgSbP₂Se₆", "r²SCAN+rVV10": -0.003, "r²SCAN": 0.001, "PBEsol": 0.512, "LDA": 0.561}, {"member": "CuSbP₂Se₆", "note": "In r²SCAN+rVV10, PBEsol and LDA another form lies lower. In PBEsol and LDA its path has a deeper well, and so a climb that is greater than the barrier.", "r²SCAN+rVV10": 1.272, "r²SCAN": 1.335, "PBEsol": 1.212, "LDA": 1.214}], "agreement": {"margin": 0.01, "all methods": {"on_each_member's_sign": {"agree": 1, "disagree": 0, "too_close_to_tell": 1}, "on_each_pair's_order": {"agree": 1, "disagree": 0}}, "r²SCAN against r²SCAN+rVV10": {"on_each_member's_sign": {"agree": 1, "disagree": 0, "too_close_to_tell": 1}, "on_each_pair's_order": {"agree": 1, "disagree": 0}, "mean_difference": 0.0335, "mean_absolute_difference_as_percent_of_the_mean_size": 5.3, "mean_absolute_difference_in_changes_between_members_as_percent_of_their_mean_size": 4.6}, "PBEsol against r²SCAN+rVV10": {"on_each_member's_sign": {"agree": 1, "disagree": 0, "too_close_to_tell": 1}, "on_each_pair's_order": {"agree": 1, "disagree": 0}, "mean_difference": 0.227, "mean_absolute_difference_as_percent_of_the_mean_size": 45.1, "mean_absolute_difference_in_changes_between_members_as_percent_of_their_mean_size": 45.1}, "LDA against r²SCAN+rVV10": {"on_each_member's_sign": {"agree": 1, "disagree": 0, "too_close_to_tell": 1}, "on_each_pair's_order": {"agree": 1, "disagree": 0}, "mean_difference": 0.253, "mean_absolute_difference_as_percent_of_the_mean_size": 48.8, "mean_absolute_difference_in_changes_between_members_as_percent_of_their_mean_size": 48.8}}}, {"quantity": "the gap, in eV", "methods_and_checks": ["Plane-wave PAW DFT in VASP, for free-standing layers with static nuclei, each in its method's own structure. Any values in HSE06 or the RPA are instead single points on the r²SCAN+rVV10 structures. Each layer's type of structure is assumed, and it may never have been made in that form. The cell is hexagonal, with 10 atoms. The polar shift is the height of the mobile ion (Cu or Ag) over the middle of the chalcogens' two planes. The barrier is the top of the path over the polar form, with that form's lattice held. Polarisations, energies and gaps weren't checked against measurements. r²SCAN+rVV10's polar displacements are 21% off those measured in bulk crystals."], "members": [{"member": "AgSbP₂Se₆", "r²SCAN+rVV10": 1.598, "r²SCAN": 1.626, "PBEsol": 1.259, "PBEsol with spin–orbit coupling": 1.193, "LDA": 1.223, "HSE06": 2.054}, {"member": "CuSbP₂Se₆", "note": "In r²SCAN+rVV10, PBEsol and LDA another form lies lower. In PBEsol and LDA its path has a deeper well, and so a climb that is greater than the barrier.", "r²SCAN+rVV10": 1.495, "r²SCAN": 1.511, "PBEsol": 1.058, "PBEsol with spin–orbit coupling": 1.006, "LDA": 1.035, "HSE06": 1.981}], "agreement": {"margin": 0.02, "all methods": {"on_each_member's_sign": {"agree": 2, "disagree": 0}, "on_each_pair's_order": {"agree": 1, "disagree": 0}}, "r²SCAN against r²SCAN+rVV10": {"on_each_member's_sign": {"agree": 2, "disagree": 0}, "on_each_pair's_order": {"agree": 1, "disagree": 0}, "mean_difference": 0.022, "mean_absolute_difference_as_percent_of_the_mean_size": 1.4, "mean_absolute_difference_in_changes_between_members_as_percent_of_their_mean_size": 11.7}, "PBEsol against r²SCAN+rVV10": {"on_each_member's_sign": {"agree": 2, "disagree": 0}, "on_each_pair's_order": {"agree": 1, "disagree": 0}, "mean_difference": -0.388, "mean_absolute_difference_as_percent_of_the_mean_size": 25.1, "mean_absolute_difference_in_changes_between_members_as_percent_of_their_mean_size": 95.1}, "PBEsol with spin–orbit coupling against r²SCAN+rVV10": {"on_each_member's_sign": {"agree": 2, "disagree": 0}, "on_each_pair's_order": {"agree": 1, "disagree": 0}, "mean_difference": -0.447, "mean_absolute_difference_as_percent_of_the_mean_size": 28.9, "mean_absolute_difference_in_changes_between_members_as_percent_of_their_mean_size": 81.6}, "LDA against r²SCAN+rVV10": {"on_each_member's_sign": {"agree": 2, "disagree": 0}, "on_each_pair's_order": {"agree": 1, "disagree": 0}, "mean_difference": -0.418, "mean_absolute_difference_as_percent_of_the_mean_size": 27.0, "mean_absolute_difference_in_changes_between_members_as_percent_of_their_mean_size": 82.5}, "HSE06 against r²SCAN+rVV10": {"on_each_member's_sign": {"agree": 2, "disagree": 0}, "on_each_pair's_order": {"agree": 1, "disagree": 0}, "mean_difference": 0.471, "mean_absolute_difference_as_percent_of_the_mean_size": 30.5, "mean_absolute_difference_in_changes_between_members_as_percent_of_their_mean_size": 29.1}}}]}